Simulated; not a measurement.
{"formula": "Sr2Ru5Ga9", "space_group": "I4/mmm", "property": "Bader charges", "method": {"name": "r²SCAN, with Bader's analysis of the density", "program": "our DFT code", "known_error": "In our tests on over 100 crystals, our DFT code's and VASP's mean charges of an element differed by 0.01 e in the median, and by about 0.3 e at most, in perchlorates, where our DFT code's match a calculation with all the electrons."}, "notes": ["Sites are numbered by element in the order of the structure's list, and are given only where an element's atoms differ by 0.05 e or more.", "A Bader charge is not an oxidation state: in a salt it's usually smaller, and in an alloy it also counts how the atoms share the space.", "Our own script averages the atoms' charges, and gives any maximum of the density on a bond between two like atoms of a non-metal or metalloid to those atoms.", "Electrons between the atoms, as in an electride, count as an atom's unless the density has a maximum there."], "structure": {"cell": {"a": 6.226, "c": 13.618}, "sites": [["Sr", "4c", 0, 0.5, 0], ["Ru", "2a", 0, 0, 0], ["Ru", "4d", 0, 0.5, 0.25], ["Ru", "4e", 0, 0, 0.3221], ["Ga", "2b", 0, 0, 0.5], ["Ga", "16m", 0.2073, 0.2073, 0.1532]], "relaxed_in": "r²SCAN", "starting_structure": "a calculated one, made by putting other elements into a structure from the Materials Project or the Crystallography Open Database and relaxing it with the learned potential PET-OMat"}, "values": {"mean_charges_e": {"Sr": 1.26, "Ru": -0.69, "Ga": 0.1}, "charges_of_unlike_sites_e": {"Ru1": -0.87, "Ru2": -0.72, "Ru3": -0.55}, "mean_basin_volumes_Å3": {"Sr": 16.2, "Ru": 19.2, "Ga": 15.1}}, "ground_state": {"method": "r²SCAN", "program": "our DFT code", "energy_above_hull_meV_per_atom": 50, "magnetic_order": "none"}, "run_times": {"this_property": ["Our DFT code, r²SCAN single point with Bader charges (16 atoms, 392 k-points): 61 s on 4 vCPUs (Intel Xeon)."]}}